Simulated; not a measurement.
{"formula": "BaF2", "space_group": "Fm-3m", "property": "the optical frequencies, with the atoms that move in each", "method": {"name": "lattice dynamics at Γ, starting from the crystal as relaxed in r²SCANh", "program": "our DFT code", "run_in": "r²SCANh", "as_run": ["Our DFT code calculated the vibrations at Γ by perturbation theory in r²SCANh, for the relaxed crystal."], "in_general": "The harmonic frequencies at the zone centre of the primitive cell are calculated in the ground state's own method and magnetic order, for a metal or an insulator. They leave out the longitudinal shift, anharmonicity and the rest of the zone, so they can't show that a crystal is stable. Against 15 or more crystals' measurements, r²SCAN's and HSE06's highest frequency was typically 2 or 3% off, more if soft. Our DFT code gives the force constants, or VASP the forces on displaced atoms, from which our own scripts take them. The scripts impose the crystal's symmetry and the acoustic sum rule, and find the modes."}, "notes": ["Our DFT code calculated the vibrations at Γ by perturbation theory in r²SCANh, for the relaxed crystal."], "values": {"lowest_optical_vibration_at_Γ_in_cm⁻¹": 187, "highest_vibration_at_Γ_without_the_longitudinal_shift_in_cm⁻¹": 244}, "structure": {"cell": {"a": 6.187}, "sites": [["Ba", "4a", 0, 0, 0], ["F", "8c", 0.25, 0.25, 0.25]], "relaxed_in": "r²SCANh", "starting_structure": "a measured one from the Crystallography Open Database"}, "notes_on_the_results": {"notes": ["Optical vibrations at Γ in cm⁻¹, each with the element that has the largest share of its kinetic energy: 187 (×3, 78% F), 244 (×3, 100% F). In a polar crystal these are the transverse frequencies.", "Each element's frequency in cm⁻¹, if one of its atoms moved in every primitive cell, all in step, with the other atoms held, as a root mean square over sites and directions: Ba 87 and F 208. The root mean square of all the frequencies at Γ, with the three acoustic ones as zero, is 177 cm⁻¹."]}, "run_times": {"this_calculation": ["Our DFT code, r²SCANh DFPT Γ-point phonons with their ground state (3 atoms, 6×6×6 k-mesh): 64 s on 16 vCPUs (Intel Xeon)."]}}